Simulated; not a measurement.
{"formula": "NH4CsF2", "space_group": "Pnma", "property": "orbital make-up of the electronic states", "method": {"name": "r²SCAN, with Löwdin's projections of the states", "program": "our DFT code", "known_error": "In our tests on 61 crystals, our DFT code and VASP agreed within 0.05 eV on a centre and 1 point on a share nine times in ten, but another choice of orbitals often changes a share by 10 to 60% of itself, and typically moves a centre by 0.1 eV, or by 0.3 for an early metal's d and 0.7 for a metal's p."}, "notes": ["Our DFT code projects the states on free atoms' orbitals, made orthogonal by Löwdin's method, and our own script averages over energy, so counts and shares are approximate.", "A shell's centre is the mean energy of the middle 80% of its filled states, over all its element's atoms, and its marks are the means around their 10% and 90% points. Its count includes its share of the bonds, so a formally empty shell has one too.", "What a shell has below the lowest energy that is counted, as in the 2s bands of N, O and F, is left out, so its count can be short.", "Energies are from the valence-band top, and states are counted down to −12 eV, or −17 for Cs 5p. A shell may have gaps between its marks, so its centre is a mean and needn't be a level. Weight in a distant band can pull a mark far out, and the centre too.", "The shares of the highest filled and the lowest empty state are means over any states that are degenerate with them. Those within 0.3 eV can differ, since a flatter band nearby can outweigh that state.", "The empty d shell of Cs isn't projected on, so the other atoms' shares take in part of that weight.", "These states are calculated without spin–orbit coupling, which would split Cs 5p.", "The remaining notes are on the crystal's structure and ground state.", "The gap in r²SCAN is typically 20 to 30% too narrow, by our tests."], "caution": "Some of these results are doubtful; see the notes after them.", "values": {"filled_shells": {"Cs 5p": {"electrons_per_atom": 6.0, "centre_eV": -4.9, "lower_mark_eV": -5.3, "upper_mark_eV": -4.4}, "N 2p": {"electrons_per_atom": 4.3, "centre_eV": -5.24, "lower_mark_eV": -6.0, "upper_mark_eV": -1.5}, "H 1s": {"electrons_per_atom": 0.4, "centre_eV": -5.57, "lower_mark_eV": -6.0, "upper_mark_eV": -4.8}, "F 2p": {"electrons_per_atom": 5.8, "centre_eV": -0.45, "lower_mark_eV": -1.7, "upper_mark_eV": -0.1}}, "shares_within_0.3_eV_of_the_valence_band_top_percent": {"F 2p": 88, "N 2p": 9, "the rest": 3}, "shares_within_0.3_eV_of_the_conduction_band_bottom_percent": {"H 1s": 10, "F 2p": 1, "the rest": 89}, "shares_of_the_highest_filled_state_percent": {"F 2p": 85, "N 2p": 11, "the rest": 4}, "shares_of_the_lowest_empty_state_percent": {"H 1s": 9, "the rest": 91}}, "structure": {"cell": {"a": 7.189, "b": 4.139, "c": 13.622}, "sites": [["Cs", "4c", 0.1084, 0.25, 0.1444], ["N", "4c", 0.3574, 0.25, 0.8934], ["H", "4c", 0.2658, 0.25, 0.8331], ["H", "4c", 0.4895, 0.25, 0.8639], ["H", "8d", 0.1698, 0.545, 0.4361], ["F", "4c", 0.1365, 0.25, 0.7398], ["F", "4c", 0.2593, 0.25, 0.4984]], "relaxed_in": "r²SCAN", "starting_structure": "a calculated one from the Materials Project"}, "ground_state": {"method": "r²SCAN", "program": "our DFT code", "energy_above_hull_meV_per_atom": 0, "magnetic_order": "none"}, "notes_on_the_results": {"notes": ["The highest energy at which Cs 5p holds most of the states is −4.45 eV, and the next band begins 3.40 eV above that.", "The rest of the states lies in shells that aren't named, such as most elements' outer s, or in no orbital, as between the atoms. At the conduction-band bottom it is so large that the named shells are a poor description. Most metals' empty p shells aren't projected on, so their neighbours' counts and shares take in part of that weight."]}, "run_times": {"this_property": ["Our DFT code, r²SCAN single point with density of states (32 atoms, 72 k-points, 448-point k-mesh for the density of states): 34 s on 16 vCPUs (AMD EPYC)."]}}